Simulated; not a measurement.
{"series": "Core levels after adsorption of Si(OEt)4 on bare oxides", "what_changes": "the oxide", "about": "These values are gathered from the members' own records, and the series may have further members that aren't given here. A pair of members is compared in the methods that have both. The methods disagree on it if two put it in opposite orders, each by more than any stated margin, and it's otherwise too close to tell if one is within that margin. Signs are counted likewise. A percentage is null where the mean size is within the margin. Agreement between methods doesn't show that they're right.", "quantities": [{"quantity": "Si 2p3/2 binding energy from the clean face's vacuum level, in eV", "methods_and_checks": ["Plane-wave PAW DFT in VASP 6.6.1, as the difference of total energies with and without a core hole, corrected on a surface for the hole's periodic images. Each functional takes the same structure, which r²SCAN+rVV10 in our DFT code relaxed, mostly from a learned potential's proposal. Each element's binding energies are tied to one measured line, so the functionals' agreement on their size shows little, and it's their changes between members that test them. The runs have a frozen core, and on our test molecules r²SCAN's 2p shifts of Al, Si, P and S were on average 6 to 7% larger than all-electron PySCF's, by up to 0.6 eV, and some metals' were off by as large a share or more. A small shift whose initial- and final-state parts nearly cancel can be off by a larger one. A member with unlike atoms of an element gives the sort that its note names. Unless the quantity names an element, that atom can be of another element from one member to the next, as the one that binds comes first. Outside metals each face has its own zero, its vacuum level, so a change of binding energy between faces includes that of their potentials, and spectra wouldn't show it as it stands. Members can differ in their site and coverage, and their own records have the known errors."], "members": [{"member": "bare MgO(100)", "note": "2p3/2 of Si in Si(OEt)4, bonded to 4 O, and to O of the surface; its sort is unchecked against measurements", "r²SCAN": 107.12, "HSE06": 107.12, "PBEsol": 106.91}, {"member": "bare α-Al₂O₃(0001)", "note": "2p3/2 of Si in Si(OEt)4, bonded to 4 O; its own record has a doubt; its sort is unchecked against measurements", "r²SCAN": 108.36, "HSE06": 108.4, "PBEsol": 108.16}, {"member": "bare monoclinic ZrO₂(-111)", "note": "2p3/2 of Si in Si(OEt)4, bonded to 4 O, and to O of the surface; its sort is unchecked against measurements", "r²SCAN": 108.03, "HSE06": 108.1, "PBEsol": 107.79}, {"member": "bare monoclinic HfO₂(-111)", "note": "2p3/2 of Si in Si(OEt)4, bonded to 4 O, and to O of the surface; its sort is unchecked against measurements", "r²SCAN": 108.27, "HSE06": 108.33, "PBEsol": 108.03}], "agreement": {"margin": 0.1, "all methods": {"on_each_member's_sign": {"agree": 4, "disagree": 0}, "on_each_pair's_order": {"agree": 5, "disagree": 0, "too_close_to_tell": 1}}, "HSE06 against r²SCAN": {"on_each_member's_sign": {"agree": 4, "disagree": 0}, "on_each_pair's_order": {"agree": 5, "disagree": 0, "too_close_to_tell": 1}, "mean_difference": 0.0425, "mean_absolute_difference_as_percent_of_the_mean_size": 0.0, "mean_absolute_difference_in_changes_between_members_as_percent_of_their_mean_size": 5.8}, "PBEsol against r²SCAN": {"on_each_member's_sign": {"agree": 4, "disagree": 0}, "on_each_pair's_order": {"agree": 5, "disagree": 0, "too_close_to_tell": 1}, "mean_difference": -0.223, "mean_absolute_difference_as_percent_of_the_mean_size": 0.2, "mean_absolute_difference_in_changes_between_members_as_percent_of_their_mean_size": 3.8}}}, {"quantity": "shift from free Si(OEt)4's Si bonded to 4 O, in eV", "methods_and_checks": ["Plane-wave PAW DFT in VASP 6.6.1, as the difference of total energies with and without a core hole, corrected on a surface for the hole's periodic images. Each functional takes the same structure, which r²SCAN+rVV10 in our DFT code relaxed, mostly from a learned potential's proposal. Each element's binding energies are tied to one measured line, so the functionals' agreement on their size shows little, and it's their changes between members that test them. The runs have a frozen core, and on our test molecules r²SCAN's 2p shifts of Al, Si, P and S were on average 6 to 7% larger than all-electron PySCF's, by up to 0.6 eV, and some metals' were off by as large a share or more. A small shift whose initial- and final-state parts nearly cancel can be off by a larger one. A member with unlike atoms of an element gives the sort that its note names. Unless the quantity names an element, that atom can be of another element from one member to the next, as the one that binds comes first. Outside metals each face has its own zero, its vacuum level, so a change of binding energy between faces includes that of their potentials, and spectra wouldn't show it as it stands. Members can differ in their site and coverage, and their own records have the known errors."], "members": [{"member": "bare MgO(100)", "note": "2p3/2 of Si in Si(OEt)4, bonded to 4 O, and to O of the surface; counted from free Si(OEt)4's Si bonded to 4 O; its sort is unchecked against measurements", "r²SCAN": -0.39, "HSE06": -0.42, "PBEsol": -0.45}, {"member": "bare α-Al₂O₃(0001)", "note": "2p3/2 of Si in Si(OEt)4, bonded to 4 O; counted from free Si(OEt)4's Si bonded to 4 O; its own record has a doubt; its sort is unchecked against measurements", "r²SCAN": 0.86, "HSE06": 0.85, "PBEsol": 0.8}, {"member": "bare monoclinic ZrO₂(-111)", "note": "2p3/2 of Si in Si(OEt)4, bonded to 4 O, and to O of the surface; counted from free Si(OEt)4's Si bonded to 4 O; its sort is unchecked against measurements", "r²SCAN": 0.53, "HSE06": 0.56, "PBEsol": 0.44}, {"member": "bare monoclinic HfO₂(-111)", "note": "2p3/2 of Si in Si(OEt)4, bonded to 4 O, and to O of the surface; counted from free Si(OEt)4's Si bonded to 4 O; its sort is unchecked against measurements", "r²SCAN": 0.77, "HSE06": 0.78, "PBEsol": 0.67}], "agreement": {"margin": 0.1, "all methods": {"on_each_member's_sign": {"agree": 4, "disagree": 0}, "on_each_pair's_order": {"agree": 5, "disagree": 0, "too_close_to_tell": 1}}, "HSE06 against r²SCAN": {"on_each_member's_sign": {"agree": 4, "disagree": 0}, "on_each_pair's_order": {"agree": 5, "disagree": 0, "too_close_to_tell": 1}, "mean_difference": 0.0, "mean_absolute_difference_as_percent_of_the_mean_size": 3.1, "mean_absolute_difference_in_changes_between_members_as_percent_of_their_mean_size": 5.0}, "PBEsol against r²SCAN": {"on_each_member's_sign": {"agree": 4, "disagree": 0}, "on_each_pair's_order": {"agree": 5, "disagree": 0, "too_close_to_tell": 1}, "mean_difference": -0.0775, "mean_absolute_difference_as_percent_of_the_mean_size": 12.2, "mean_absolute_difference_in_changes_between_members_as_percent_of_their_mean_size": 3.8}}}, {"quantity": "O 1s binding energy from the clean face's vacuum level, in eV", "methods_and_checks": ["Plane-wave PAW DFT in VASP 6.6.1, as the difference of total energies with and without a core hole, corrected on a surface for the hole's periodic images. Each functional takes the same structure, which r²SCAN+rVV10 in our DFT code relaxed, mostly from a learned potential's proposal. Each element's binding energies are tied to one measured line, so the functionals' agreement on their size shows little, and it's their changes between members that test them. The runs have a frozen core, and on our test molecules r²SCAN's 2p shifts of Al, Si, P and S were on average 6 to 7% larger than all-electron PySCF's, by up to 0.6 eV, and some metals' were off by as large a share or more. A small shift whose initial- and final-state parts nearly cancel can be off by a larger one. A member with unlike atoms of an element gives the sort that its note names. Unless the quantity names an element, that atom can be of another element from one member to the next, as the one that binds comes first. Outside metals each face has its own zero, its vacuum level, so a change of binding energy between faces includes that of their potentials, and spectra wouldn't show it as it stands. Members can differ in their site and coverage, and their own records have the known errors."], "members": [{"member": "bare MgO(100)", "note": "1s of O in Si(OEt)4, bonded to C and Si, and to Mg of the surface; its sort is unchecked against measurements", "r²SCAN": 536.44, "HSE06": 536.36, "PBEsol": 536.53}, {"member": "bare α-Al₂O₃(0001)", "note": "1s of O in Si(OEt)4, bonded to C and Si, and to Al of the surface; its own record has a doubt; its sort is unchecked against measurements", "r²SCAN": 538.95, "HSE06": 538.93, "PBEsol": 538.99}, {"member": "bare monoclinic ZrO₂(-111)", "note": "1s of O in Si(OEt)4, bonded to C and Si, and to Zr of the surface; its sort is unchecked against measurements", "r²SCAN": 537.57, "HSE06": 537.58, "PBEsol": 537.65}, {"member": "bare monoclinic HfO₂(-111)", "note": "1s of O in Si(OEt)4, bonded to C and Si, and to Hf of the surface; its sort is unchecked against measurements", "r²SCAN": 537.83, "HSE06": 537.82, "PBEsol": 537.89}], "agreement": {"margin": 0.1, "all methods": {"on_each_member's_sign": {"agree": 4, "disagree": 0}, "on_each_pair's_order": {"agree": 6, "disagree": 0}}, "HSE06 against r²SCAN": {"on_each_member's_sign": {"agree": 4, "disagree": 0}, "on_each_pair's_order": {"agree": 6, "disagree": 0}, "mean_difference": -0.025, "mean_absolute_difference_as_percent_of_the_mean_size": 0.0, "mean_absolute_difference_in_changes_between_members_as_percent_of_their_mean_size": 3.6}, "PBEsol against r²SCAN": {"on_each_member's_sign": {"agree": 4, "disagree": 0}, "on_each_pair's_order": {"agree": 6, "disagree": 0}, "mean_difference": 0.0675, "mean_absolute_difference_as_percent_of_the_mean_size": 0.0, "mean_absolute_difference_in_changes_between_members_as_percent_of_their_mean_size": 2.2}}}, {"quantity": "shift from free Si(OEt)4's O bonded to C and Si, in eV", "methods_and_checks": ["Plane-wave PAW DFT in VASP 6.6.1, as the difference of total energies with and without a core hole, corrected on a surface for the hole's periodic images. Each functional takes the same structure, which r²SCAN+rVV10 in our DFT code relaxed, mostly from a learned potential's proposal. Each element's binding energies are tied to one measured line, so the functionals' agreement on their size shows little, and it's their changes between members that test them. The runs have a frozen core, and on our test molecules r²SCAN's 2p shifts of Al, Si, P and S were on average 6 to 7% larger than all-electron PySCF's, by up to 0.6 eV, and some metals' were off by as large a share or more. A small shift whose initial- and final-state parts nearly cancel can be off by a larger one. A member with unlike atoms of an element gives the sort that its note names. Unless the quantity names an element, that atom can be of another element from one member to the next, as the one that binds comes first. Outside metals each face has its own zero, its vacuum level, so a change of binding energy between faces includes that of their potentials, and spectra wouldn't show it as it stands. Members can differ in their site and coverage, and their own records have the known errors."], "members": [{"member": "bare MgO(100)", "note": "1s of O in Si(OEt)4, bonded to C and Si, and to Mg of the surface; counted from free Si(OEt)4's O bonded to C and Si; its sort is unchecked against measurements", "r²SCAN": -1.12, "HSE06": -1.18, "PBEsol": -1.13}, {"member": "bare α-Al₂O₃(0001)", "note": "1s of O in Si(OEt)4, bonded to C and Si, and to Al of the surface; counted from free Si(OEt)4's O bonded to C and Si; its own record has a doubt; its sort is unchecked against measurements", "r²SCAN": 1.39, "HSE06": 1.39, "PBEsol": 1.32}, {"member": "bare monoclinic ZrO₂(-111)", "note": "1s of O in Si(OEt)4, bonded to C and Si, and to Zr of the surface; counted from free Si(OEt)4's O bonded to C and Si; its sort is unchecked against measurements", "r²SCAN": 0.01, "HSE06": 0.04, "PBEsol": -0.02}, {"member": "bare monoclinic HfO₂(-111)", "note": "1s of O in Si(OEt)4, bonded to C and Si, and to Hf of the surface; counted from free Si(OEt)4's O bonded to C and Si; its sort is unchecked against measurements", "r²SCAN": 0.27, "HSE06": 0.28, "PBEsol": 0.23}], "agreement": {"margin": 0.1, "all methods": {"on_each_member's_sign": {"agree": 3, "disagree": 0, "too_close_to_tell": 1}, "on_each_pair's_order": {"agree": 6, "disagree": 0}}, "HSE06 against r²SCAN": {"on_each_member's_sign": {"agree": 3, "disagree": 0, "too_close_to_tell": 1}, "on_each_pair's_order": {"agree": 6, "disagree": 0}, "mean_difference": -0.005, "mean_absolute_difference_as_percent_of_the_mean_size": 3.6, "mean_absolute_difference_in_changes_between_members_as_percent_of_their_mean_size": 3.6}, "PBEsol against r²SCAN": {"on_each_member's_sign": {"agree": 3, "disagree": 0, "too_close_to_tell": 1}, "on_each_pair's_order": {"agree": 6, "disagree": 0}, "mean_difference": -0.0375, "mean_absolute_difference_as_percent_of_the_mean_size": 5.4, "mean_absolute_difference_in_changes_between_members_as_percent_of_their_mean_size": 2.4}}}, {"quantity": "C 1s binding energy from the clean face's vacuum level, in eV", "methods_and_checks": ["Plane-wave PAW DFT in VASP 6.6.1, as the difference of total energies with and without a core hole, corrected on a surface for the hole's periodic images. Each functional takes the same structure, which r²SCAN+rVV10 in our DFT code relaxed, mostly from a learned potential's proposal. Each element's binding energies are tied to one measured line, so the functionals' agreement on their size shows little, and it's their changes between members that test them. The runs have a frozen core, and on our test molecules r²SCAN's 2p shifts of Al, Si, P and S were on average 6 to 7% larger than all-electron PySCF's, by up to 0.6 eV, and some metals' were off by as large a share or more. A small shift whose initial- and final-state parts nearly cancel can be off by a larger one. A member with unlike atoms of an element gives the sort that its note names. Unless the quantity names an element, that atom can be of another element from one member to the next, as the one that binds comes first. Outside metals each face has its own zero, its vacuum level, so a change of binding energy between faces includes that of their potentials, and spectra wouldn't show it as it stands. Members can differ in their site and coverage, and their own records have the known errors."], "members": [{"member": "bare MgO(100)", "note": "1s of C in Si(OEt)4, bonded to 2 H, O and C; its sort is unchecked against measurements", "r²SCAN": 290.98, "HSE06": 291.0, "PBEsol": 290.93}, {"member": "bare α-Al₂O₃(0001)", "note": "1s of C in Si(OEt)4, bonded to 2 H, O and C; its own record has a doubt; its sort is unchecked against measurements", "r²SCAN": 292.12, "HSE06": 292.16, "PBEsol": 292.05}, {"member": "bare monoclinic ZrO₂(-111)", "note": "1s of C in Si(OEt)4, bonded to 2 H, O and C; its sort is unchecked against measurements", "r²SCAN": 291.67, "HSE06": 291.74, "PBEsol": 291.62}, {"member": "bare monoclinic HfO₂(-111)", "note": "1s of C in Si(OEt)4, bonded to 2 H, O and C; its sort is unchecked against measurements", "r²SCAN": 291.84, "HSE06": 291.9, "PBEsol": 291.79}], "agreement": {"margin": 0.1, "all methods": {"on_each_member's_sign": {"agree": 4, "disagree": 0}, "on_each_pair's_order": {"agree": 6, "disagree": 0}}, "HSE06 against r²SCAN": {"on_each_member's_sign": {"agree": 4, "disagree": 0}, "on_each_pair's_order": {"agree": 6, "disagree": 0}, "mean_difference": 0.0475, "mean_absolute_difference_as_percent_of_the_mean_size": 0.0, "mean_absolute_difference_in_changes_between_members_as_percent_of_their_mean_size": 4.7}, "PBEsol against r²SCAN": {"on_each_member's_sign": {"agree": 4, "disagree": 0}, "on_each_pair's_order": {"agree": 6, "disagree": 0}, "mean_difference": -0.055, "mean_absolute_difference_as_percent_of_the_mean_size": 0.0, "mean_absolute_difference_in_changes_between_members_as_percent_of_their_mean_size": 1.7}}}, {"quantity": "shift from free Si(OEt)4's C bonded to 2 H, O and C, in eV", "methods_and_checks": ["Plane-wave PAW DFT in VASP 6.6.1, as the difference of total energies with and without a core hole, corrected on a surface for the hole's periodic images. Each functional takes the same structure, which r²SCAN+rVV10 in our DFT code relaxed, mostly from a learned potential's proposal. Each element's binding energies are tied to one measured line, so the functionals' agreement on their size shows little, and it's their changes between members that test them. The runs have a frozen core, and on our test molecules r²SCAN's 2p shifts of Al, Si, P and S were on average 6 to 7% larger than all-electron PySCF's, by up to 0.6 eV, and some metals' were off by as large a share or more. A small shift whose initial- and final-state parts nearly cancel can be off by a larger one. A member with unlike atoms of an element gives the sort that its note names. Unless the quantity names an element, that atom can be of another element from one member to the next, as the one that binds comes first. Outside metals each face has its own zero, its vacuum level, so a change of binding energy between faces includes that of their potentials, and spectra wouldn't show it as it stands. Members can differ in their site and coverage, and their own records have the known errors."], "members": [{"member": "bare MgO(100)", "note": "1s of C in Si(OEt)4, bonded to 2 H, O and C; counted from free Si(OEt)4's C bonded to 2 H, O and C; its sort is unchecked against measurements", "r²SCAN": -1.02, "HSE06": -1.04, "PBEsol": -1.06}, {"member": "bare α-Al₂O₃(0001)", "note": "1s of C in Si(OEt)4, bonded to 2 H, O and C; counted from free Si(OEt)4's C bonded to 2 H, O and C; its own record has a doubt; its sort is unchecked against measurements", "r²SCAN": 0.12, "HSE06": 0.12, "PBEsol": 0.06}, {"member": "bare monoclinic ZrO₂(-111)", "note": "1s of C in Si(OEt)4, bonded to 2 H, O and C; counted from free Si(OEt)4's C bonded to 2 H, O and C; its sort is unchecked against measurements", "r²SCAN": -0.33, "HSE06": -0.3, "PBEsol": -0.37}, {"member": "bare monoclinic HfO₂(-111)", "note": "1s of C in Si(OEt)4, bonded to 2 H, O and C; counted from free Si(OEt)4's C bonded to 2 H, O and C; its sort is unchecked against measurements", "r²SCAN": -0.16, "HSE06": -0.14, "PBEsol": -0.2}], "agreement": {"margin": 0.1, "all methods": {"on_each_member's_sign": {"agree": 3, "disagree": 0, "too_close_to_tell": 1}, "on_each_pair's_order": {"agree": 6, "disagree": 0}}, "HSE06 against r²SCAN": {"on_each_member's_sign": {"agree": 4, "disagree": 0}, "on_each_pair's_order": {"agree": 6, "disagree": 0}, "mean_difference": 0.0075, "mean_absolute_difference_as_percent_of_the_mean_size": 4.3, "mean_absolute_difference_in_changes_between_members_as_percent_of_their_mean_size": 4.7}, "PBEsol against r²SCAN": {"on_each_member's_sign": {"agree": 3, "disagree": 0, "too_close_to_tell": 1}, "on_each_pair's_order": {"agree": 6, "disagree": 0}, "mean_difference": -0.045, "mean_absolute_difference_as_percent_of_the_mean_size": 11.0, "mean_absolute_difference_in_changes_between_members_as_percent_of_their_mean_size": 1.7}}}, {"quantity": "shift from free Si(OEt)4's C bonded to 3 H and C, in eV", "methods_and_checks": ["Plane-wave PAW DFT in VASP 6.6.1, as the difference of total energies with and without a core hole, corrected on a surface for the hole's periodic images. Each functional takes the same structure, which r²SCAN+rVV10 in our DFT code relaxed, mostly from a learned potential's proposal. Each element's binding energies are tied to one measured line, so the functionals' agreement on their size shows little, and it's their changes between members that test them. The runs have a frozen core, and on our test molecules r²SCAN's 2p shifts of Al, Si, P and S were on average 6 to 7% larger than all-electron PySCF's, by up to 0.6 eV, and some metals' were off by as large a share or more. A small shift whose initial- and final-state parts nearly cancel can be off by a larger one. A member with unlike atoms of an element gives the sort that its note names. Unless the quantity names an element, that atom can be of another element from one member to the next, as the one that binds comes first. Outside metals each face has its own zero, its vacuum level, so a change of binding energy between faces includes that of their potentials, and spectra wouldn't show it as it stands. Members can differ in their site and coverage, and their own records have the known errors."], "members": [{"member": "bare MgO(100)", "note": "1s of C in Si(OEt)4, bonded to 3 H and C; counted from free Si(OEt)4's C bonded to 3 H and C; its sort is unchecked against measurements", "r²SCAN": -0.77, "HSE06": -0.78, "PBEsol": -0.81}, {"member": "bare α-Al₂O₃(0001)", "note": "1s of C in Si(OEt)4, bonded to 3 H and C; counted from free Si(OEt)4's C bonded to 3 H and C; its own record has a doubt; its sort is unchecked against measurements", "r²SCAN": 0.68, "HSE06": 0.68, "PBEsol": 0.64}, {"member": "bare monoclinic ZrO₂(-111)", "note": "1s of C in Si(OEt)4, bonded to 3 H and C; counted from free Si(OEt)4's C bonded to 3 H and C; its sort is unchecked against measurements", "r²SCAN": -0.18, "HSE06": -0.16, "PBEsol": -0.23}, {"member": "bare monoclinic HfO₂(-111)", "note": "1s of C in Si(OEt)4, bonded to 3 H and C; counted from free Si(OEt)4's C bonded to 3 H and C; its sort is unchecked against measurements", "r²SCAN": 0.01, "HSE06": 0.03, "PBEsol": -0.04}], "agreement": {"margin": 0.1, "all methods": {"on_each_member's_sign": {"agree": 3, "disagree": 0, "too_close_to_tell": 1}, "on_each_pair's_order": {"agree": 6, "disagree": 0}}, "HSE06 against r²SCAN": {"on_each_member's_sign": {"agree": 3, "disagree": 0, "too_close_to_tell": 1}, "on_each_pair's_order": {"agree": 6, "disagree": 0}, "mean_difference": 0.0075, "mean_absolute_difference_as_percent_of_the_mean_size": 3.0, "mean_absolute_difference_in_changes_between_members_as_percent_of_their_mean_size": 2.4}, "PBEsol against r²SCAN": {"on_each_member's_sign": {"agree": 3, "disagree": 0, "too_close_to_tell": 1}, "on_each_pair's_order": {"agree": 6, "disagree": 0}, "mean_difference": -0.045, "mean_absolute_difference_as_percent_of_the_mean_size": 11.0, "mean_absolute_difference_in_changes_between_members_as_percent_of_their_mean_size": 0.9}}}, {"quantity": "shift from the substrate's own line, of a surface atom that the species has changed, in eV", "methods_and_checks": ["Plane-wave PAW DFT in VASP 6.6.1, as the difference of total energies with and without a core hole, corrected on a surface for the hole's periodic images. Each functional takes the same structure, which r²SCAN+rVV10 in our DFT code relaxed, mostly from a learned potential's proposal. Each element's binding energies are tied to one measured line, so the functionals' agreement on their size shows little, and it's their changes between members that test them. The runs have a frozen core, and on our test molecules r²SCAN's 2p shifts of Al, Si, P and S were on average 6 to 7% larger than all-electron PySCF's, by up to 0.6 eV, and some metals' were off by as large a share or more. A small shift whose initial- and final-state parts nearly cancel can be off by a larger one. A member with unlike atoms of an element gives the sort that its note names. Unless the quantity names an element, that atom can be of another element from one member to the next, as the one that binds comes first. Outside metals each face has its own zero, its vacuum level, so a change of binding energy between faces includes that of their potentials, and spectra wouldn't show it as it stands. Members can differ in their site and coverage, and their own records have the known errors."], "members": [{"member": "bare MgO(100)", "note": "2p3/2 of surface Mg bonded to 5 O, and to O of the species; its sort is unchecked against measurements", "r²SCAN": 0.61, "HSE06": 0.66, "PBEsol": 0.6}, {"member": "bare α-Al₂O₃(0001)", "note": "2p3/2 of surface Al bonded to 3 O, and to O of the species; its own record has a doubt; its sort is unchecked against measurements", "r²SCAN": -0.12, "HSE06": -0.06, "PBEsol": -0.02}, {"member": "bare monoclinic ZrO₂(-111)", "note": "3d5/2 of surface Zr bonded to 6 O, and to O of the species; its sort is unchecked against measurements", "r²SCAN": 0.17, "HSE06": 0.2, "PBEsol": 0.14}, {"member": "bare monoclinic HfO₂(-111)", "note": "4f7/2 of surface Hf bonded to 6 O, and to O of the species; the mean of 1 at -0.14 and 2 at 0.21 in r²SCAN; its sort is unchecked against measurements", "r²SCAN": 0.09, "HSE06": 0.12, "PBEsol": 0.08}], "agreement": {"margin": 0.1, "all methods": {"on_each_member's_sign": {"agree": 2, "disagree": 0, "too_close_to_tell": 2}, "on_each_pair's_order": {"agree": 4, "disagree": 0, "too_close_to_tell": 2}}, "HSE06 against r²SCAN": {"on_each_member's_sign": {"agree": 2, "disagree": 0, "too_close_to_tell": 2}, "on_each_pair's_order": {"agree": 5, "disagree": 0, "too_close_to_tell": 1}, "mean_difference": 0.0425, "mean_absolute_difference_as_percent_of_the_mean_size": 17.2, "mean_absolute_difference_in_changes_between_members_as_percent_of_their_mean_size": 4.8}, "PBEsol against r²SCAN": {"on_each_member's_sign": {"agree": 2, "disagree": 0, "too_close_to_tell": 2}, "on_each_pair's_order": {"agree": 4, "disagree": 0, "too_close_to_tell": 2}, "mean_difference": 0.0125, "mean_absolute_difference_as_percent_of_the_mean_size": 15.2, "mean_absolute_difference_in_changes_between_members_as_percent_of_their_mean_size": 17.2}}}]}